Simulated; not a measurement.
{"formula": "Sc4Mo2Si3C3", "space_group": "C2/c", "property": "Bader charges", "method": {"name": "r²SCAN, with Bader's analysis of the density", "program": "our DFT code", "known_error": "In our tests on over 100 crystals, our DFT code's and VASP's mean charges of an element differed by 0.01 e in the median, and by about 0.3 e at most, in perchlorates, where our DFT code's match a calculation with all the electrons."}, "notes": ["A Bader charge is not an oxidation state: in a salt it's usually smaller, and in an alloy it also counts how the atoms share the space.", "Our own script averages the atoms' charges, and gives any maximum of the density on a bond between two like atoms of a non-metal or metalloid to those atoms.", "Electrons between the atoms, as in an electride, count as an atom's unless the density has a maximum there."], "structure": {"cell": {"a": 9.613, "b": 5.595, "c": 13.434, "beta": 103.82}, "sites": [["Sc", "8f", 0.1157, 0.0764, 0.0996], ["Sc", "8f", 0.2134, 0.0889, 0.4], ["Mo", "8f", 0.0622, 0.412, 0.9198], ["Si", "4e", 0, 0.8399, 0.25], ["Si", "8f", 0.1304, 0.4568, 0.249], ["C", "4c", 0.25, 0.25, 0], ["C", "8f", 0.0797, 0.2603, 0.4997]], "relaxed_in": "r²SCAN", "starting_structure": "a calculated one from the Open Quantum Materials Database"}, "values": {"mean_charges_e": {"Sc": 1.61, "Mo": 0.93, "Si": -0.96, "C": -1.81}, "mean_basin_volumes_Å3": {"Sc": 10.2, "Mo": 14.0, "Si": 22.1, "C": 13.4}}, "ground_state": {"method": "r²SCAN", "program": "our DFT code", "energy_above_hull_meV_per_atom": 11, "magnetic_order": "none"}, "run_times": {"this_property": ["Our DFT code, r²SCAN single point with Bader charges (24 atoms, 300 k-points): 27 s on 16 vCPUs (AMD EPYC)."]}}